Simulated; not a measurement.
{"formula": "Ag2Au4Zn3", "space_group": "C2/m", "property": "orbital make-up of the electronic states", "method": {"name": "r²SCAN, with Löwdin's projections of the states", "program": "our DFT code", "known_error": "In our tests on 61 crystals, our DFT code and VASP agreed within 0.05 eV on a centre and 1 point on a share nine times in ten, but another choice of orbitals often changes a share by 10 to 60% of itself, and typically moves a centre by 0.1 eV, or by 0.3 for an early metal's d and 0.7 for a metal's p."}, "notes": ["Our DFT code projects the states on free atoms' orbitals, made orthogonal by Löwdin's method, and our own script averages over energy, so counts and shares are approximate.", "A shell's centre is the mean energy of the middle 80% of its filled states, over all its element's atoms, and its marks are the means around their 10% and 90% points. Its count includes its share of the bonds, so a formally empty shell has one too.", "In our tests against measurement (in arXiv:1505.05245 and arXiv:2007.11150), r²SCAN put the d states of Zn and Cd 1.6 to 3.2 eV too high.", "Energies are from the Fermi level, and states are counted down to −12 eV, or −17 for Zn 3d. A shell may have gaps between its marks, so its centre is a mean and needn't be a level. Weight in a distant band can pull a mark far out, and the centre too.", "Densities of states are of both spins, and are converged to about 5%, except beside narrow peaks and in dips. Those at the Fermi level are averaged over about 0.1 eV, so beside a steep edge they take in its tail.", "These states are calculated without spin–orbit coupling, which would split Au 5d."], "caution": "Some of these results are doubtful; see the notes after them.", "values": {"filled_shells": {"Ag 4d": {"electrons_per_atom": 9.9, "centre_eV": -5.01, "lower_mark_eV": -6.6, "upper_mark_eV": -3.4}, "Au 5d": {"electrons_per_atom": 9.8, "centre_eV": -4.79, "lower_mark_eV": -6.7, "upper_mark_eV": -3.2}, "Zn 3d": {"electrons_per_atom": 10.0, "centre_eV": -7.76, "lower_mark_eV": -8.1, "upper_mark_eV": -6.8}}, "states_at_the_fermi_level_per_eV_per_atom": 0.22, "mean_states_per_eV_per_atom_in_ranges_from_the_fermi_level": {"−1.5 to 0 eV": 0.27, "−0.3 to 0 eV": 0.25, "0 to 0.3 eV": 0.22, "0 to 1.5 eV": 0.22}, "shares_at_the_fermi_level_percent": {"Au 5d": 11, "Ag 4d": 3, "Zn 3d": 1, "the rest": 85}, "states_at_the_fermi_level_per_eV_per_atom_of_its_element": {"Ag 4d": 0.035, "Au 5d": 0.054, "Zn 3d": 0.005}}, "structure": {"cell": {"a": 9.189, "b": 4.186, "c": 8.345, "beta": 114.26}, "sites": [["Ag", "4i", 0.3271, 0, 0.772], ["Au", "4i", 0.0247, 0, 0.3414], ["Au", "4i", 0.3281, 0, 0.1189], ["Zn", "2a", 0, 0, 0], ["Zn", "4i", 0.3424, 0, 0.4458]], "relaxed_in": "r²SCAN", "starting_structure": "a calculated one from the Alexandria database"}, "ground_state": {"method": "r²SCAN", "program": "our DFT code", "energy_above_hull_meV_per_atom": 29, "magnetic_order": "none"}, "notes_on_the_results": {"notes": ["Within 1.5 eV of the Fermi level the density of states, per eV and atom and averaged over about 0.1 eV, is highest (0.28) at −1.30 eV. Within 1.5 eV of the Fermi level it is lowest (0.20) at +0.35 eV.", "The rest of the states lies in shells that aren't named, such as most elements' outer s, or in no orbital, as between the atoms. At the Fermi level it is so large that the named shells are a poor description. Most metals' empty p shells aren't projected on, so their neighbours' counts and shares take in part of that weight."]}, "run_times": {"this_property": ["Our DFT code, r²SCAN single point with density of states (9 atoms, 10×10×10 k-mesh, 18×18×18 k-mesh for the density of states): 82 s on 16 vCPUs (AMD EPYC)."]}}